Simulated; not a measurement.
{"formula": "HfP2S8", "space_group": "P-4n2", "property": "spin–orbit splittings at the band edges", "method": {"name": "r²SCAN with spin–orbit coupling", "program": "dft", "known_error": "In our tests on 11 semiconductors with no atom heavier than tellurium, r²SCAN's split-off energies were typically 5% under the measured ones (in Carrier and Wei, arXiv:cond-mat/0403409), while its gaps are usually too narrow, and its spin splittings have had only one test against measurement (Sakano et al., arXiv:1205.3005)."}, "notes": ["The bands, and so the gap, were made self-consistent with spin–orbit coupling, with no atom moved.", "Coordinates of k are in the reciprocal axes of the conventional cell.", "The remaining notes are on the crystal's structure and ground state.", "The gap in r²SCAN+rVV10 is typically 20 to 30% too narrow, by our tests."], "structure": {"cell": {"a": 12.376, "c": 7.199}, "sites": [["Hf", "4f", 0.095, 0.405, 0.25], ["P", "8i", 0.0745, 0.1688, 0.0764], ["S", "8i", 0.0057, 0.7822, 0.3002], ["S", "8i", 0.0198, 0.8564, 0.8363], ["S", "8i", 0.0577, 0.5606, 0.4887], ["S", "8i", 0.1848, 0.2774, -0.0021]], "relaxed_in": "r²SCAN+rVV10", "starting_structure": "a guess, made by putting other elements into another crystal's structure, and relaxing or resizing it with learned potentials"}, "values": {"r²SCAN_gap_without_the_coupling_eV": 1.86, "r²SCAN_gap_with_the_coupling_eV": 1.85, "valence_top_at": "near k = (0.17, 0.17, 0)", "conduction_bottom_at": "near k = (0.17, 0.17, 0)", "valence_spin_splitting_meV": 1, "valence_spin_splitting_coefficient_α_eV_Å": "under 0.05", "conduction_spin_splitting_meV": 8, "conduction_spin_splitting_coefficient_α_eV_Å": "under 0.05"}, "ground_state": {"method": "r²SCAN+rVV10", "program": "dft", "energy_above_hull_meV_per_atom": 3, "magnetic_order": "none"}, "notes_on_the_results": {"notes": ["Without the coupling, neither edge is a threefold level that lies clear of the other bands, so no split-off energy is given.", "Spins at the valence edge: the band's two branches lie 1.2 meV apart. The edge lies 0.085 Å⁻¹ from X, where time reversal makes them meet, and under 1 meV higher than the band there. Near X they have no splitting that is linear in k, or one with a coefficient under 0.05 eV Å. The fit gives about 0.013, which is too small to be resolved here.", "Spins at the conduction edge: the band's two branches lie 7.9 meV apart. The edge lies 0.120 Å⁻¹ from Γ, where time reversal makes them meet, and 5.9 meV lower than the band there. Near Γ they have no splitting that is linear in k, or one with a coefficient under 0.05 eV Å. The fit gives about 0.040, which is too small to be resolved here."]}, "run_times": {"this_property": ["r²SCAN single point (44 atoms, 8 k-points): 30 s on 4 vCPUs (AMD EPYC).", "r²SCAN single point (44 atoms, 54 k-points): 33 s on 16 vCPUs (AMD EPYC).", "r²SCAN single point with band energies, 2 runs (44 atoms, 8 k-points): 10 s (bands at 3 k-points) and 39 s (bands at 30 k-points) on 16 vCPUs (AMD EPYC).", "r²SCAN+SOC single point with band energies (44 atoms, 8 k-points, with a search for the band edges over many further k-points): 5.9 min on 16 vCPUs (AMD EPYC).", "Together these used 2.0 vCPU-hours."]}}